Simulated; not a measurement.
{"formula": "Rb5O2Br", "space_group": "Cmcm", "property": "orbital make-up of the electronic states", "method": {"name": "r²SCAN+rVV10, with Löwdin's projections of the states", "program": "our DFT code", "known_error": "In our tests on 61 crystals, our DFT code and VASP agreed within 0.05 eV on a centre and 1 point on a share nine times in ten, but another choice of orbitals often changes a share by 10 to 60% of itself, and typically moves a centre by 0.1 eV, or by 0.3 for an early metal's d and 0.7 for a metal's p."}, "notes": ["Our DFT code projects the states on free atoms' orbitals, made orthogonal by Löwdin's method, and our own script averages over energy, so counts and shares are approximate.", "A shell's centre is the mean energy of the middle 80% of its filled states, over all its element's atoms, and its marks are the means around their 10% and 90% points. Its count includes its share of the bonds, so a formally empty shell has one too.", "What a shell has below the lowest energy that is counted, as in the 2s bands of N, O and F, is left out, so its count can be short.", "Energies are from the valence-band top, and states are counted down to −12 eV, or −17 for Rb 4p. A shell may have gaps between its marks, so its centre is a mean and needn't be a level. Weight in a distant band can pull a mark far out, and the centre too.", "The shares of the highest filled and the lowest empty state are means over any states that are degenerate with them. Those within 0.3 eV can differ, since a flatter band nearby can outweigh that state.", "These states are calculated without spin–orbit coupling, which would split Br 4p and Rb 4p."], "caution": "Some of these results are doubtful; see the notes after them.", "values": {"filled_shells": {"Rb 4p": {"electrons_per_atom": 6.0, "centre_eV": -11.31, "lower_mark_eV": -11.8, "upper_mark_eV": -10.8}, "O 2p": {"electrons_per_atom": 5.4, "centre_eV": -0.34, "lower_mark_eV": -0.7, "upper_mark_eV": -0.1}, "Br 4p": {"electrons_per_atom": 5.7, "centre_eV": -3.99, "lower_mark_eV": -4.1, "upper_mark_eV": -3.9}}, "shares_within_0.3_eV_of_the_valence_band_top_percent": {"O 2p": 91, "the rest": 9}, "shares_within_0.3_eV_of_the_conduction_band_bottom_percent": {"O 2p": 5, "Br 4p": 1, "the rest": 94}, "shares_of_the_highest_filled_state_percent": {"O 2p": 93, "the rest": 7}, "shares_of_the_lowest_empty_state_percent": {"O 2p": 1, "the rest": 99}}, "structure": {"cell": {"a": 5.682, "b": 12.537, "c": 13.965}, "sites": [["Rb", "4c", 0, 0.1979, 0.25], ["Rb", "8f", 0, 0.0526, 0.615], ["Rb", "8f", 0, 0.3392, 0.5273], ["O", "8f", 0, 0.1456, 0.0582], ["Br", "4c", 0, 0.4815, 0.25]], "relaxed_in": "r²SCAN+rVV10", "starting_structure": "a calculated one from the Alexandria database"}, "ground_state": {"method": "r²SCAN+rVV10", "program": "our DFT code", "energy_above_hull_meV_per_atom": 55, "magnetic_order": "none"}, "notes_on_the_results": {"notes": ["The highest energy at which Rb 4p holds most of the states is −10.67 eV, and the next band begins 6.55 eV above that.", "The rest of the states lies in shells that aren't named, such as most elements' outer s, or in no orbital, as between the atoms. At the conduction-band bottom it is so large that the named shells are a poor description. Most metals' empty p shells aren't projected on, so their neighbours' counts and shares take in part of that weight.", "The remaining notes are on the crystal's structure and ground state.", "The crystal's relaxation moved far from the starting structure.", "At its size, the gap in r²SCAN+rVV10 is typically 20 to 40% too narrow, by our tests, and can be under half the real one."]}, "run_times": {"this_property": ["Our DFT code, r²SCAN+rVV10 single point with density of states (16 atoms, 108 k-points, 484-point k-mesh for the density of states): 52 s on 16 vCPUs (Intel Xeon)."]}}